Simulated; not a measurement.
{"formula": "Ba2Ni2Ga", "space_group": "C2/c", "property": "Bader charges", "method": {"name": "r²SCAN, with Bader's analysis of the density", "program": "our DFT code", "known_error": "In our tests on over 100 crystals, our DFT code's and VASP's mean charges of an element differed by 0.01 e in the median, and by about 0.3 e at most, in perchlorates, where our DFT code's match a calculation with all the electrons."}, "notes": ["A Bader charge is not an oxidation state: in a salt it's usually smaller, and in an alloy it also counts how the atoms share the space.", "Our own script averages the atoms' charges, and gives any maximum of the density on a bond between two like atoms of a non-metal or metalloid to those atoms.", "Electrons between the atoms, as in an electride, count as an atom's unless the density has a maximum there."], "caution": "The crystal's structure or ground state is in some doubt; see the notes after the results.", "values": {"mean_charges_e": {"Ba": 1.06, "Ni": -0.82, "Ga": -0.47}, "mean_basin_volumes_Å3": {"Ba": 28.8, "Ni": 22.6, "Ga": 24.1}}, "structure": {"cell": {"a": 10.598, "b": 6.116, "c": 8.034, "beta": 103.1}, "sites": [["Ba", "8f", 0.1558, 0.1153, 0.1571], ["Ni", "8f", 0.0982, 0.3974, 0.5063], ["Ga", "4e", 0, 0.6046, 0.25]], "relaxed_in": "r²SCAN", "starting_structure": "a guess, made by putting other elements into a known structure and scaling its cell"}, "ground_state": {"method": "r²SCAN", "program": "our DFT code", "energy_above_hull_meV_per_atom": 121, "magnetic_order": "none"}, "notes_on_the_results": {"notes": ["The remaining notes are on the crystal's structure and ground state.", "The crystal's relaxation moved far from the starting structure.", "The crystal lies 121 meV per atom above another structure of this formula, one from Alexandria in space group R-3m."]}, "run_times": {"this_property": ["Our DFT code, r²SCAN single point with Bader charges (10 atoms, 384 k-points): 19 s on 16 vCPUs (AMD EPYC)."]}}